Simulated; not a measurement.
{"formula": "CuSeO3·2H2O", "space_group": "P2_12_12_1", "property": "refractive index and optical absorption", "method": {"name": "r²SCAN by independent particles, moved to HSE06's gap, without excitons, local fields, phonons or spin–orbit coupling", "program": "dft", "known_error": "We have no test on magnets, and in our tests on 54 other crystals with direct gaps over 1.2 eV, it missed the refractive index measured below the gap by 3% on average."}, "notes": ["The onsets share the error of HSE06's gap. In our tests on nine magnetic oxides of copper, HSE06's gap was always wider than the measured one, by 1.4 eV on average.", "Coordinates of k are in the reciprocal axes of the conventional cell.", "The remaining notes are on the crystal's structure and ground state.", "r²SCAN can choose the wrong magnetic order, or give one to a crystal that really has none."], "caution": "Some of these results are doubtful; see the notes after them.", "structure": {"cell": {"a": 6.604, "b": 7.367, "c": 9.175}, "sites": [["Cu", "4a", 0.2275, 0.0381, 0.0971], ["H", "4a", 0.0103, 0.449, 0.1576], ["H", "4a", 0.0691, 0.6476, 0.1809], ["H", "4a", 0.121, 0.3158, 0.9439], ["H", "4a", 0.1904, 0.624, 0.541], ["Se", "4a", 0.0223, 0.7911, 0.8597], ["O", "4a", 0.0018, 0.9793, 0.9685], ["O", "4a", 0.019, 0.8915, 0.6903], ["O", "4a", 0.0463, 0.064, 0.3102], ["O", "4a", 0.188, 0.2958, 0.0399], ["O", "4a", 0.223, 0.2176, 0.6382]], "relaxed_in": "r²SCAN", "starting_structure": "a measured one from the Crystallography Open Database"}, "values": {"refractive_index_at_long_wavelengths": 1.71, "electronic_permittivity": 2.93, "refractive_index_at_589_nm": 1.74, "refractive_index_at_589_nm_by_polarisation": {"along a": 1.74, "along b": 1.75, "along c": 1.73}, "birefringence_at_long_wavelengths": 0.018, "birefringence_at_589_nm": 0.024, "abbe_number": 33, "onset_of_direct_absorption_at_1_per_μm_eV": 4.17, "onset_above_band_gap_eV": 0.02, "onset_of_direct_absorption_at_10_per_μm_eV": 4.35, "direct_absorption_at_589_nm_per_μm": 0, "efficiency_of_an_ideal_solar_cell_0.5_μm_thick_by_direct_absorption_percent": 0.0}, "measured": ["Measured: refractive index 1.732 (chalcomenite, at 589 nm)."], "ground_state": {"method": "r²SCAN", "program": "dft", "energy_above_hull_meV_per_atom": 0, "magnetic_order": "antiferromagnetic"}, "notes_on_the_results": {"notes": ["Every transition is moved up by 2.40 eV, which makes the least direct gap 4.17 eV, as in HSE06. The band gap in HSE06 is 4.14 eV, and without phonons nothing is absorbed between the two.", "The transition across r²SCAN's least direct gap, at a point near k = (0.4, 0.17, 0), is weak: its Kane energy 2|p|²/m is 0.02 eV, as a mean over polarisations (0.03 along a, 0.01 along b and 0.02 along c). No transition at that point up to 3.0 eV higher has a mean Kane energy of 1 eV.", "Up to 11 eV, the mean ε₂, smoothed by 0.1 eV, has peaks of 1.2 at 4.5 eV, 1.0 at 5.1 eV, 0.76 at 6.3 eV and 2.8 at 9.1 eV.", "The shift exceeds the gap that it corrects, so the strength of the absorption near the edge is uncertain. Where that absorption is strong, the index is uncertain too, even at long wavelengths. In a magnet one shift for all transitions is crude, and those within an ion's own shell, which colour many such crystals, are missing.", "The remaining notes are on the crystal's structure and ground state.", "Without a U, the gap in r²SCAN of a compound with moments on an open d shell can be several times too narrow."]}, "run_times": {"this_property": ["HSE06 single point with band energies (44 atoms, 24 k-points, bands at 7 k-points, spin-polarised): 4.7 min on 16 vCPUs (AMD EPYC).", "r²SCAN single point with independent-particle optics, 2 runs (44 atoms, 96 k-points, spin-polarised): 2.7 min (1 k-point for the optics, 58 empty bands) and 33 min (108 empty bands, k·p interpolation between the k-points) on 16 vCPUs (AMD EPYC).", "Together these used 11 vCPU-hours."]}}